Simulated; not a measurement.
{"film": "amorphous In–Ga–Zn oxide (In:Ga:Zn = 4:1:1)", "defect": "one added H", "method": "Plane-wave PAW DFT in VASP 6.6.1, with the potentials In_d, Ga_d_GW, Zn, O and H, at 450 eV, in a periodic amorphous cell of about 72 metal atoms, made self-consistent at the one k-point (¼, ¼, ¼). Each run begins with a rough one in PBEsol, which in a charged cell gives a BRMIX warning, as it starts from neutral atoms. Every run is a single point at a structure that r²SCAN relaxed in our DFT code, in a cell that a learned potential had quenched. A defect's structure is a minimum from a search about one site. It needn't be the lowest there, nor its charge the stable one. The cell has one defect for about 100 O, and a uniform background cancels any charge. Its O are matched to the perfect film's by the least movement, which also names any vacant site, and a distance from the defect is from the nearest of that site and its H. r²SCAN and LAK are meta-GGAs, and HSE06 is a screened hybrid. A quadrupole coupling, as NMR sees it, is C_Q = eQV_zz/h, where V_zz is the largest principal value in size of the electric field gradient at the nucleus, with the atoms at rest and no spin. η is that tensor's asymmetry, from 0 to 1, and near 1 the sign of C_Q means little. Q is 2.85783 for ²H, −25.58 for ¹⁷O, 772 for ¹¹⁵In, 107 for ⁷¹Ga and 122 for ⁶⁷Zn, in mb (Pyykkö, Mol. Phys. 116, 1328, 2018), the last good to 8%. The cores are frozen, so their polarisation is left out. The atoms described are any H, any hydroxyl's O, the nearest metal to any H on metal and, where electrons are trapped, the nearby metal or pair of metals whose spheres gain most s electrons in r²SCAN. Beside an H, those must also match the metals that hold the electrons in our DFT code. If that leaves no O or no metal, the most changed one is added, which is that within 4 Å whose 1s level the defect moves most, up or down. In, Ga and Zn count as bonded to O within 2.65, 2.35 and 2.5 Å, and to H within 2.45, 2.2 and 2.25, and H to O within 1.3.", "film's_making": "The film is modelled by 7 cubic, periodic and stoichiometric cells of 174 atoms, with no surface and no hydrogen of their own. A learned potential cooled each from a melt, at 10 K/ps from 1,900 to 700 K, at no pressure. 1 more of this film's cells was dropped for beginning to crystallise. r²SCAN relaxed the cells to zero pressure, though a cube keeps a shear stress of about 1 GPa, and aged them: it put a vacancy (neutral, and +2) or a proton at each O, or a hydride beside each metal atom, relaxed, undid that and relaxed again, and kept any form that was over 0.04 eV lower with no O–O or metal–metal bond. A wider search can still find lower ones. A sputtered or ALD film isn't made so, and its structure may differ.", "known_errors": "Against PySCF's r²SCAN with all electrons in 11 small molecules, the gradients at In, Ga and Zn were on average 10 to 12% too small with the usual potentials, and 2 to 4% with semicore ones, which free the next s and p shells. With either they were about 4% too small at O, and 3% too large at H. In four cells of amorphous InGaZnO₄, semicore potentials raised In's by 10%, Ga's by 9% and Zn's by 4%. No value here is corrected for that. In five defects' cells with the usual potentials, a cutoff of 600 eV or four k-points moved an element's in r²SCAN by under 1% on average. No larger cell was tried, and no second code has repeated a film.", "lab_check": "Against seven measured couplings of Zn, Ga and O in crystalline oxides and hydroxides, r²SCAN's median miss was 20%, which misses our bar of 15%, LAK's 20% and HSE06's 18%. r²SCAN's were 20 to 26% too small at three Ga, 43% at the one Zn, and up to 17% too large at three O. With semicore potentials, which we tried afterwards, its median miss was 18%. We found none at In or H, or in a film.", "series": "Quadrupole couplings: added H atoms in amorphous In–Ga–Zn oxide (In:Ga:Zn = 4:1:1)", "cell": {"name": "cell 7, site 169", "atoms_with_no_defect": "In48 Ga12 Zn12 O102", "side_Å": 13.24, "film's_density_g/cm³": 6.37}, "charge": "−1", "hydrogen_is": "H on metal", "atoms_within_4_Å_of_the_defect_or_described_below,_by_their_numbers_in_this_cell,_xyz_in_Å": "H 174: 0.00 0.00 0.00; In 24: -0.23 -0.44 -1.70; Zn 69: 1.43 1.04 0.85; O 87: 2.31 -0.60 0.08; O 94: 0.73 -0.12 2.36; O 149: -2.16 -0.91 -0.95; O 89: -0.01 2.49 0.77; In 20: 1.23 -2.06 1.09; O 150: 0.27 1.69 -2.20; Ga 49: -0.63 2.75 -0.92; O 82: -2.49 0.17 1.95; Ga 52: -0.96 0.09 3.04; O 169: -0.80 -2.74 1.59; In 1: -2.63 -1.76 0.99; O 105: 1.10 -1.56 -2.86; O 151: 0.90 -3.32 -0.60; O 126: -2.43 2.33 -1.03; In 11: -3.56 0.64 -0.44; O 139: -1.17 -0.26 -3.64; Zn 61: 2.18 2.14 -2.35; O 147: 2.93 2.14 1.37", "about_this_form": ["This form came from a search for H on metal, which usually isn't the lowest at this charge: in r²SCAN a hydroxyl beside a metal–metal bond is often lower."], "nuclei": [{"nucleus": "²H of atom 174", "is": "an H on metal", "neighbours_(and_how_many_O_each_metal_has)": "In at 1.77 Å (4 O), Zn at 1.96 Å (4 O); nearest O at 2.38 and 2.48 Å", "C_Q_MHz": {"r²SCAN": 0.056, "LAK": 0.058, "HSE06": 0.057}, "η": {"r²SCAN": 0.17, "LAK": 0.17, "HSE06": 0.18}}, {"nucleus": "¹⁷O of atom 87", "is": "the most changed O within 4 Å", "neighbours_(and_how_many_O_each_metal_has)": "Zn at 2.02 Å (4 O), In at 2.08 Å (5 O), In at 2.09 Å (6 O)", "from_the_defect_Å": 2.38, "in_the_perfect_film": "Zn at 1.93 Å (4 O), In at 2.07 Å (5 O), In at 2.12 Å (6 O)", "moved_from_there_Å": 1.03, "in_the_perfect_film_in_r²SCAN": {"C_Q_MHz": 3.69, "η": 0.21}, "C_Q_MHz": {"r²SCAN": 5.12, "LAK": 4.75, "HSE06": 5.38}, "η": {"r²SCAN": 0.2, "LAK": 0.22, "HSE06": 0.25}}, {"nucleus": "¹¹⁵In of atom 24", "is": "the nearest metal to an H on metal", "neighbours": "O at 2.09, 2.11, 2.16 and 2.25 Å; H at 1.77 Å; nearest metal In at 3.21 Å", "from_the_defect_Å": 1.77, "in_the_perfect_film": "O at 2.05, 2.07, 2.11, 2.18 and 2.23 Å; nearest metal In at 3.21 Å", "moved_from_there_Å": 0.18, "in_the_perfect_film_in_r²SCAN": {"C_Q_MHz": 298, "η": 0.22}, "C_Q_MHz": {"r²SCAN": -352, "LAK": -350, "HSE06": -372}, "η": {"r²SCAN": 0.82, "LAK": 0.82, "HSE06": 0.81}}], "other_atoms_within_4_Å": {"columns": "the atom (and its neighbours), its distance from the defect in Å, C_Q in MHz in the perfect film in r²SCAN, the same here in r²SCAN, LAK and HSE06, and η here in r²SCAN", "rows": ["Zn 69 (4 O and 1 H, was 4 O) 1.96 -15.2 21.9 22.6 22.5 0.25", "O 94 (In2GaZn) 2.48 -3.89 -3.15 -3.07 -3.23 0.81", "O 149 (In4) 2.53 2.65 1.86 1.81 1.96 0.63", "O 89 (InGaZn) 2.60 5.56 5.91 5.49 6.13 0.37", "In 20 (5 O, was 6 O) 2.64 -253 332 328 349 0.32", "O 150 (In2GaZn) 2.79 -1.84 -1.72 -1.64 -1.79 0.38", "Ga 49 (4 O) 2.97 11.8 13.8 13.8 14.2 0.48", "O 82 (InGa2, was In2Ga2) 3.17 4.58 4.73 4.36 4.96 0.39", "Ga 52 (4 O) 3.19 13.2 11.4 11.4 11.7 0.47", "O 169 (In4) 3.26 2.28 1.92 1.84 -2.03 0.97", "In 1 (6 O) 3.32 -102 -105 -105 -111 0.47", "O 105 (In2GaZn) 3.44 2.81 3.66 3.56 3.76 0.38", "O 151 (In2Zn) 3.49 5.35 5.54 5.12 5.82 0.32", "O 126 (In2Ga) 3.52 5.43 5.47 5.10 5.73 0.67", "In 11 (5 O, was 6 O) 3.64 264 204 202 216 0.27", "O 139 (In4) 3.83 -2.24 -1.95 -1.81 -2.09 0.79", "Zn 61 (4 O) 3.85 23.7 23.6 24.0 23.8 0.24", "O 147 (InGaZn2) 3.88 2.50 2.50 2.39 2.55 0.79"]}, "run_times": ["r²SCAN ground state, with core levels and field gradients, in VASP, 2 runs (174 to 175 atoms): 529 to 637 s each on 16 vCPUs (Intel Xeon).", "LAK ground state, with core levels and field gradients, in VASP (175 atoms): 864 s on 16 vCPUs (AMD EPYC).", "HSE06 ground state, with core levels and field gradients, in VASP (175 atoms): 3,141 s on 16 vCPUs (AMD EPYC)."]}